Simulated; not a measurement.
{"title": "Ir dissolved in RhSi", "series": ["Guests in RhSi, between the sites", "Guests in RhSi, on the Rh site", "Guests in RhSi, on the Si site", "Ir in silicides, between the sites", "Ir in silicides, on a metal's site", "Ir in silicides, on a non-metal's site"], "method": "Plane-wave PAW DFT in our DFT code, in a neutral periodic cell of the ideal crystal, of fixed size, at 0 K, with no zero-point energy or spin–orbit coupling. The learned potential PET-OMat-S 1.0 proposed starting structures, and gives none of the values. r²SCAN relaxed them with quicker settings: a 2×2×2 k-mesh, a smearing of 0.2 eV, coarser grids, larger cores for a host's late metals, and plane waves that fade out around 390 eV. r²SCAN's energies are single points at those structures, on a 6×6×5 mesh (interpolated from a coarser one) with that cutoff at 570 eV and a search for lower electronic and magnetic states, and are extrapolated from a smearing of 0.1 eV to none. PBEsol, RPBE and optB86b-vdW gave single points on the coarse mesh, with spin only where r²SCAN has moments and with those structures stretched to each one's own lattice, and take r²SCAN's correction for the mesh. As a second code, VASP repeated r²SCAN's single points on the coarse mesh, at 600 eV and with its own PAW datasets, and takes the same correction. It's left out where its run seems to have lost the guest's moment, or didn't converge.", "definitions": "A solution energy is that of putting one guest atom in the crystal, and is positive where that costs energy. The guest comes from face-centred cubic Ir. A removed host atom goes to a reservoir at either of two limits. Each is where the host meets that pure element (face-centred cubic Rh; diamond-cubic Si) or, if that comes first, where the other element's vacancies cost nothing. Each method has its own limits, which are named as in r²SCAN. These are outer bounds, which ignore antisites, the host's other compounds and any that the guest would form. A relaxation volume is by how much the defect would swell the crystal at a fixed shape (which the bulk modulus also assumes), from the cell's pressure. The strain energy is roughly what that swelling would take off the solution energy, and hasn't been taken off. A route's highest saddle includes the making of any vacancy, and so is its activation energy in equilibrium, along its easiest direction. Routes and sites that aren't listed aren't compared, and may be lower.", "known_errors": "These solution energies haven't been checked against measurements. Interstitials' barriers in compounds haven't been checked against measurements. In compounds, activation energies were on average 51% off the measured ones, and 9 of 10 were too high. That misses our mark for the values. In tests, a final mesh 1.6 times as dense moved 9 solution energies by 0.03 eV on average (0.9% of their size, and 0.06 eV at most). Cells of twice the size moved 15 solution energies by 0.05 eV on average (1.4% of their size, and 0.19 eV at most). VASP in our DFT code's place moved 9 solution energies by 0.01 eV on average (0.3% of their size, and 0.03 eV at most).", "doubts": ["Some of these results are doubtful; see the notes after them."], "host": {"name": "RhSi", "structure": "MnP type", "space_group": "Pnma (62)", "r²SCAN lattice constants, Å": [5.545, 3.092, 6.376], "r²SCAN bulk modulus, GPa": 218, "supercell": "96 sites, at least 11.26 Å from their images", "formation energy, eV per atom": {"r²SCAN": -0.85, "PBEsol": -0.89, "RPBE": -0.79, "optB86b-vdW": -0.78, "r²SCAN in VASP": -0.84}, "r²SCAN mean Bader charges, e": {"Rh": -0.81, "Si": 0.81}, "r²SCAN chemical potentials, in eV from the pure elements'": {"Rh-rich": {"Rh": 0.0, "Si": -1.69}, "Si-rich": {"Rh": -1.69, "Si": 0.0}}}, "sites": {"on the Rh site": {"solution energy, eV": {"against pure Rh": {"r²SCAN": 0.16, "PBEsol": 0.25, "RPBE": 0.2, "optB86b-vdW": 0.22, "r²SCAN in VASP": 0.16}, "Rh-rich": {"r²SCAN": 0.16, "PBEsol": 0.25, "RPBE": 0.2, "optB86b-vdW": 0.22, "r²SCAN in VASP": 0.16}, "Si-rich": {"r²SCAN": -1.53, "PBEsol": -1.52, "RPBE": -1.38, "optB86b-vdW": -1.35, "r²SCAN in VASP": -1.52}}, "agreement": "r²SCAN, PBEsol, RPBE and optB86b-vdW put its value against pure Rh from 0.16 to 0.25 eV, a spread of 56% of r²SCAN's value.", "in r²SCAN": {"guest's nearest atoms' distances, Å": {"Si": [2.42, 2.42, 2.43, 2.47, 2.51, 2.51], "Rh": [2.84, 2.85, 3.02, 3.02, 3.08, 3.08]}, "guest's Bader charge, e": -1.38, "guest's Bader volume, Å³": 19.5, "guest's moment, μB": 0.0, "relaxation volume, Å³": 0.6, "those distances in the perfect crystal, Å": {"Si": [2.41, 2.41, 2.42, 2.47, 2.51, 2.51], "Rh": [2.84, 2.84, 3.01, 3.01, 3.09, 3.09]}, "guest's distance from the site, Å": 0.0, "largest move of a host atom, Å": 0.01, "strain energy of the fixed cell, eV": 0.0, "atoms around the guest (x y z from it, Å)": "Si -1.04 -1.55 1.54; Si -1.04 1.56 1.54; Si -1.77 0.00 -1.66; Si 1.01 0.00 2.26; Si 1.74 -1.54 -0.94; Si 1.74 1.54 -0.94; Rh 2.78 0.00 0.60; Rh -2.78 0.00 0.60; Rh -0.02 1.54 -2.60; Rh -0.02 -1.54 -2.60; Rh 0.00 -3.08 -0.01; Rh 0.00 3.08 -0.01"}}, "on the Si site": {"solution energy, eV": {"against pure Si": {"r²SCAN": 3.74, "PBEsol": 3.91, "RPBE": 3.47, "optB86b-vdW": 3.58, "r²SCAN in VASP": 3.73}, "Rh-rich": {"r²SCAN": 2.05, "PBEsol": 2.14, "RPBE": 1.89, "optB86b-vdW": 2.01, "r²SCAN in VASP": 2.05}, "Si-rich": {"r²SCAN": 3.74, "PBEsol": 3.91, "RPBE": 3.47, "optB86b-vdW": 3.58, "r²SCAN in VASP": 3.73}}, "agreement": "r²SCAN, PBEsol, RPBE and optB86b-vdW put its value against pure Si from 3.47 to 3.91 eV, a spread of 12% of r²SCAN's value.", "in r²SCAN": {"guest's nearest atoms' distances, Å": {"Si": [2.4, 2.4, 3.07, 3.07], "Rh": [2.58, 2.58, 2.6, 2.62, 2.74, 2.74]}, "guest's Bader charge, e": -0.82, "guest's Bader volume, Å³": 18.3, "guest's moment, μB": 0.0, "relaxation volume, Å³": 5.2, "those distances in the perfect crystal, Å": {"Rh": [2.41, 2.41, 2.42, 2.47, 2.51, 2.51], "Si": [2.66, 2.66, 3.09, 3.09]}, "guest's distance from the site, Å": 0.18, "largest move of a host atom, Å": 0.25, "strain energy of the fixed cell, eV": 0.01, "atoms around the guest (x y z from it, Å)": "Si -1.82 -1.41 -0.66; Si -1.82 1.41 -0.66; Rh -0.88 -1.73 1.70; Rh -0.88 1.73 1.70; Rh 1.96 0.00 -1.70; Rh -0.82 0.00 -2.48; Rh 1.91 -1.68 1.02; Rh 1.91 1.68 1.02; Si 0.19 -3.06 0.02; Si 0.19 3.06 0.02"}}, "added, as an interstitial": {"solution energy, eV": {"r²SCAN": 2.88, "PBEsol": 3.06, "RPBE": 2.67, "optB86b-vdW": 2.77, "r²SCAN in VASP": 2.89}, "agreement": "r²SCAN, PBEsol, RPBE and optB86b-vdW put it from 2.67 to 3.06 eV, a spread of 14% of r²SCAN's value.", "in r²SCAN": {"form": "The guest is on a site of Rh, 0.03 Å from its centre. An atom of Rh (4.2 Å from the guest) lies off the sites, 2.18 Å from an atom of Si.", "guest's nearest atoms' distances, Å": {"Si": [2.4, 2.4, 2.42, 2.43, 2.48, 2.53], "Rh": [2.84, 2.89, 3.01, 3.03, 3.09]}, "guest's Bader charge, e": -1.51, "guest's Bader volume, Å³": 19.7, "guest's moment, μB": 0.0, "relaxation volume, Å³": 21.0, "atoms around the guest (x y z from it, Å)": "Si 1.61 -1.58 0.83; Si -1.03 1.54 -1.54; Si -1.76 -0.04 1.66; Si -1.02 -1.58 -1.53; Si 1.02 -0.02 -2.26; Si 1.72 1.60 0.94; Rh -2.77 -0.03 -0.60; Rh 2.78 0.33 -0.72; Rh -0.01 1.51 2.60; Rh -0.02 -1.57 2.59; Rh 0.00 3.09 0.02; Rh -0.01 -3.14 0.01", "strain energy of the fixed cell, eV": 0.23}}}, "compared": {"Rh-rich": {"lowest of these sites": {"r²SCAN": "Rh site", "PBEsol": "Rh site", "RPBE": "Rh site", "optB86b-vdW": "Rh site", "r²SCAN in VASP": "Rh site"}, "each route's highest saddle over the guest on its lowest site, eV": {"as an interstitial": {"r²SCAN": 4.03, "PBEsol": 4.06, "RPBE": 3.69, "optB86b-vdW": 3.85, "r²SCAN in VASP": 4.04}, "by Rh vacancies": {"r²SCAN": 5.88, "PBEsol": 5.77, "RPBE": 5.34, "optB86b-vdW": 5.45, "r²SCAN in VASP": 5.89}, "by Si vacancies": {"r²SCAN": 3.44, "PBEsol": 3.64, "RPBE": 3.09, "optB86b-vdW": 3.5, "r²SCAN in VASP": 3.44}}, "lowest of these routes": {"r²SCAN": "by Si vacancies", "PBEsol": "by Si vacancies", "RPBE": "by Si vacancies", "optB86b-vdW": "by Si vacancies", "r²SCAN in VASP": "by Si vacancies"}}, "Si-rich": {"lowest of these sites": {"r²SCAN": "Rh site", "PBEsol": "Rh site", "RPBE": "Rh site", "optB86b-vdW": "Rh site", "r²SCAN in VASP": "Rh site"}, "each route's highest saddle over the guest on its lowest site, eV": {"as an interstitial": {"r²SCAN": 5.72, "PBEsol": 5.83, "RPBE": 5.27, "optB86b-vdW": 5.42, "r²SCAN in VASP": 5.72}, "by Rh vacancies": {"r²SCAN": 4.19, "PBEsol": 4.0, "RPBE": 3.76, "optB86b-vdW": 3.88, "r²SCAN in VASP": 4.2}, "by Si vacancies": {"r²SCAN": 8.52, "PBEsol": 8.95, "RPBE": 7.83, "optB86b-vdW": 8.2, "r²SCAN in VASP": 8.49}}, "lowest of these routes": {"r²SCAN": "by Rh vacancies", "PBEsol": "by Rh vacancies", "RPBE": "by Rh vacancies", "optB86b-vdW": "by Rh vacancies", "r²SCAN in VASP": "by Rh vacancies"}}}, "notes_on_the_results": {"doubts": ["In r²SCAN the guest and a vacancy on the Si sites still attract by 0.32 eV when 4.8 Å apart. If that comes from the cell's size, that site's solution, binding and activation energies are off by up to as much.", "The route by Si vacancies has doubts, which its own record lists."]}, "run_times": ["r²SCAN relaxation of the perfect supercell, in our DFT code (96 atoms): 36 s on 16 vCPUs (AMD EPYC).", "r²SCAN single points at the full cutoff, on the fine mesh with a search for lower electronic states, and on the coarse mesh, in our DFT code, 9 runs (96 to 97 atoms): 31 to 96 s each on one H100.", "single points in PBEsol, RPBE, optB86b-vdW, in our DFT code, 4 runs (96 to 97 atoms): 9 to 51 s each on one H100.", "relaxations of a reference crystal or molecule in each functional, in our DFT code, 8 runs (1 to 8 atoms): 8 to 162 s each on 8 vCPUs (AMD EPYC, AMD EPYC 9755, Intel Xeon).", "a search for single sites' forms with the learned potential PET-OMat-S 1.0, which only proposes structures, 2 runs (96 atoms): 37 to 65 s each on 4 vCPUs (AMD EPYC).", "r²SCAN relaxations of one site, in our DFT code, 2 runs (96 atoms): 94 to 148 s each on 8 vCPUs (AMD EPYC 9755).", "a search for forms and paths with the learned potential PET-OMat-S 1.0, which only proposes structures, 2 runs (97 atoms): 1,146 to 1,814 s each on 8 vCPUs (AMD EPYC, Intel Xeon).", "a stretch of the search for the lowest path, which is many r²SCAN relaxations and elastic bands, in our DFT code (97 atoms): 376 s on one H100."]}